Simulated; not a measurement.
{"formula": "CuScO2", "space_group": "R-3m", "property": "point defect", "of": {"defect": "Er on Cu's site"}, "method": {"name": "HSE06 supercell at one k-point, with the atoms held where r²SCAN left them after a search in PBEsol, and corrected for its size, with the 4f electrons of Er held in the core, as many as Er³⁺ has", "program": "VASP 6.6.1, with our DFT code for the band gap and the permittivities, and pydefect 0.10.1 for the correction", "known_error": "This sort of defect wasn't checked systematically, but donors' levels deeper than 0.1 eV were 0.3 eV from measured ones on average, and anion vacancies' 0.5 eV; any level at which the 4f shell of Er gains or loses an electron is missing, and so is any charge that needs one."}, "notes": ["Charges from +2 to −4 were calculated, in a supercell of 60 atoms whose images lie 9.6 Å apart. There, at one mean-value k-point, away from Γ, VASP relaxed 22 defect structures with PBEsol, and then, with r²SCAN, the best at each charge that the defect held. A relaxation stops, often at its first step in the second functional, once it is predicted to gain under 4 meV more in the first or 8 meV in the second, and that gain is counted. One that runs out of steps may have up to 50 meV left. The size correction (after Kumagai and Oba) uses a static permittivity of 8.0 to 14.8 by axis.", "VASP then ran HSE06 on six of the defect's structures and on the perfect cell, with the atoms held. Those are the states that were stable in r²SCAN or might become so, and the hybrid hasn't tested any other charge. The valence-band top is the perfect cell's highest level, moved by r²SCAN's step from its k-point to the true top, and the gap of 3.6 eV is HSE06's by our DFT code.", "Only the nearest neighbours are listed, so longer bonds may be left out.", "The remaining notes are on the crystal's structure and ground state.", "r²SCAN binds monovalent Cu in oxides too weakly against divalent Cu and the metal, by about 0.1 eV for each Cu atom in our test against measurement. So it makes Cu₂O unstable against CuO and Cu, though the real one is stable.", "r²SCAN puts Cu's and Ag's filled d levels too high, so such a compound's gap is typically 0.8 to 1.5 eV too narrow, and can close."], "caution": "Some of these results are doubtful; see the notes after them.", "values": {"host_band_gap_eV": 3.6, "stable_charges": null, "transition_levels": [{"charges": "+2/0", "above_valence_band_eV": null, "below_conduction_band_eV": null}, {"charges": "0/-1", "above_valence_band_eV": null, "below_conduction_band_eV": null}, {"charges": "-1/-2", "above_valence_band_eV": null, "below_conduction_band_eV": null}, {"charges": "-2/-4", "above_valence_band_eV": null, "below_conduction_band_eV": null}]}, "structure": {"cell": {"a": 3.216, "c": 17.031}, "sites": [["Cu", "3a", 0, 0, 0], ["Sc", "3b", 0, 0, 0.5], ["O", "6c", 0, 0, 0.107]], "relaxed_in": "r²SCAN", "starting_structure": "a measured one from the Crystallography Open Database"}, "ground_state": {"method": "r²SCAN", "program": "our DFT code", "energy_above_hull_meV_per_atom": 12, "magnetic_order": "none"}, "notes_on_the_results": {"notes": ["As the Fermi level rises through the gap, the defect's charge seems to go from +2 to 0, then −1, then −2, then −4. (+2/0) isn't settled: at a charge of +1, the search for a trapped electron found only one that has at most a quarter of its orbital on any one atom, and whose depth this method can't give. Such a carrier can still be a small polaron that one atom shares with its neighbours. By r²SCAN or r²SCAN+rVV10, with the self-interaction taken out, most that we examined had over two thirds of their orbital on seven atoms. Whatever that state's energy, the charges +2 and 0 cross 2.52 eV above the valence-band top and 1.08 eV below the conduction-band bottom. The charge of 0 may not be stable at all, since the state at a charge of +1 may lie lower. (0/−1) isn't settled, and came out 2.66 eV above the valence-band top and 0.94 eV below the conduction-band bottom. (−1/−2) isn't settled, and came out 2.82 eV above the valence-band top and 0.78 eV below the conduction-band bottom. (−2/−4) isn't settled, and came out 3.35 eV above the valence-band top and 0.25 eV below the conduction-band bottom. It takes more than one electron at once (negative U), and there the charge −3 lies 0.18 eV higher.", "Counting from the valence-band top, the study from r²SCAN's energies, in the same gap, has (+2/0) unsettled at 2.32 eV; (0/−1) at 2.54 eV; (−1/−2) at 2.67 eV; (−2/−4) at 3.30 eV. Not all of that study's levels are settled.", "At a charge of +2, it has 4 O at 2.14 to 2.47 Å, where Cu had 2 O at 1.82 Å, and lies 1.4 Å off the site, and one Cu atom has moved 0.8 Å away from the defect's site. At a charge of 0, it has 6 O at 2.21 to 2.54 Å, where Cu had 2 O at 1.82 Å, and lies 1.6 Å off the site, and 2 Cu atoms have moved 0.8 Å away from the defect's site. At a charge of −1, with one unpaired electron and 56% of the atoms' spin on three Cu, it has 6 O at 2.23 to 2.46 Å, where Cu had 2 O at 1.82 Å, and lies 1.6 Å off the site, and 2 Cu atoms have moved 0.8 to 0.9 Å away from the defect's site. At a charge of −2, it has 6 O at 2.24 to 2.42 Å, where Cu had 2 O at 1.82 Å, and lies 1.6 Å off the site, and 2 Cu atoms have moved 0.9 Å away from the defect's site. At a charge of −4, it has 6 O at 2.25 to 2.37 Å, where Cu had 2 O at 1.82 Å, and lies 1.6 Å off the site, and 2 Cu atoms have moved 0.9 Å away from the defect's site.", "The 4f electrons of Er are held in the core, so any band edge, level or trapping that they would bring is left out. That near the conduction-band bottom, and at so high a charge, (−2/−4) may not lie in the gap at all, given the error of the correction for the cell's size.", "HSE06 often makes so wide a gap too narrow, by a few tenths of an eV or, in the widest, by over 2 eV, so levels may lie further from one edge or both than is given, and one just inside the true gap may be missed."]}, "run_times": {"this_property": ["Our DFT code, r²SCAN single point (4 atoms, 196 k-points): 3 s on 4 vCPUs (AMD EPYC).", "Our DFT code, HSE06 single point with band energies, 2 runs (4 atoms, 196 k-points): 7 s (bands at 1 k-point) and 23 s (bands at 3 k-points) on 16 vCPUs (AMD EPYC).", "Our DFT code, r²SCAN single point with band energies (4 atoms, 432 k-points, bands at 4 k-points): 3 s on 4 vCPUs (AMD EPYC).", "Our DFT code, r²SCAN DFPT Γ-point phonons, permittivity and Born charges with their ground state (4 atoms, 338 k-points, further k-points of its own for the field's response): 13 s on 4 vCPUs (AMD EPYC).", "pydefect, finite-size charge corrections, 34 runs: 2 to 3 s each on 4 vCPUs, summing to 73 s.", "Its runs, timed or not, include those on the perfect crystal, and the semilocal search for the defect's structures."]}}